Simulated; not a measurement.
{"formula": "Tl2HfBr4F2", "space_group": "C2/m", "property": "orbital make-up of the electronic states", "method": {"name": "r²SCAN+rVV10, with Löwdin's projections of the states", "program": "our DFT code", "known_error": "In our tests on 61 crystals, our DFT code and VASP agreed within 0.05 eV on a centre and 1 point on a share nine times in ten, but another choice of orbitals often changes a share by 10 to 60% of itself, and typically moves a centre by 0.1 eV, or by 0.3 for an early metal's d and 0.7 for a metal's p."}, "notes": ["Our DFT code projects the states on free atoms' orbitals, made orthogonal by Löwdin's method, and our own script averages over energy, so counts and shares are approximate.", "A shell's centre is the mean energy of the middle 80% of its filled states, over all its element's atoms, and its marks are the means around their 10% and 90% points. Its count includes its share of the bonds, so a formally empty shell has one too.", "What a shell has below the lowest energy that is counted, as in the 2s bands of N, O and F, is left out, so its count can be short.", "Energies are from the valence-band top, and states are counted down to −12 eV, or −17 for Tl 6s. A shell may have gaps between its marks, so its centre is a mean and needn't be a level. Weight in a distant band can pull a mark far out, and the centre too.", "The shares of the highest filled and the lowest empty state are means over any states that are degenerate with them. Those within 0.3 eV can differ, since a flatter band nearby can outweigh that state.", "The rest of the states lies in shells that aren't named, such as most elements' outer s, or in no orbital, as between the atoms. Most metals' empty p shells aren't projected on, so their neighbours' counts and shares take in part of that weight.", "These states are calculated without spin–orbit coupling, which would split Br 4p, Hf 5d and Tl 6p.", "The remaining notes are on the crystal's structure and ground state.", "The gap of a halide in r²SCAN+rVV10 is typically 25 to 35% too narrow, by our tests."], "values": {"filled_shells": {"Tl 6s": {"electrons_per_atom": 2.0, "centre_eV": -3.03, "lower_mark_eV": -4.7, "upper_mark_eV": -0.5}, "Tl 6p": {"electrons_per_atom": 0.5, "centre_eV": -2.24, "lower_mark_eV": -4.1, "upper_mark_eV": -0.8}, "Hf 5d": {"electrons_per_atom": 1.9, "centre_eV": -3.16, "lower_mark_eV": -4.6, "upper_mark_eV": -1.2}, "Br 4p": {"electrons_per_atom": 5.3, "centre_eV": -1.51, "lower_mark_eV": -3.4, "upper_mark_eV": -0.4}, "F 2p": {"electrons_per_atom": 5.5, "centre_eV": -3.69, "lower_mark_eV": -5.0, "upper_mark_eV": -2.5}}, "shares_within_0.3_eV_of_the_valence_band_top_percent": {"Br 4p": 82, "Tl 6s": 13, "F 2p": 2, "Hf 5d": 2, "Tl 6p": 1, "the rest": 1}, "shares_within_0.3_eV_of_the_conduction_band_bottom_percent": {"Hf 5d": 76, "Tl 6p": 11, "Br 4p": 9, "the rest": 4}, "shares_of_the_highest_filled_state_percent": {"Br 4p": 100}, "shares_of_the_lowest_empty_state_percent": {"Hf 5d": 76, "Tl 6p": 15, "Br 4p": 5, "the rest": 3}}, "structure": {"cell": {"a": 11.436, "b": 7.449, "c": 5.71, "beta": 101.11}, "sites": [["Tl", "4i", 0.3263, 0, 0.6841], ["Hf", "2a", 0, 0, 0], ["Br", "8j", 0.104, 0.2529, 0.7927], ["F", "4i", 0.1365, 0, 0.2679]], "relaxed_in": "r²SCAN+rVV10", "starting_structure": "a calculated one from the Alexandria database"}, "ground_state": {"method": "r²SCAN+rVV10", "program": "our DFT code", "energy_above_hull_meV_per_atom": 76, "magnetic_order": "none"}, "run_times": {"this_property": ["Our DFT code, r²SCAN+rVV10 single point with density of states (9 atoms, 80 k-points, 810-point k-mesh for the density of states): 45 s on 16 vCPUs (Intel Xeon)."]}}